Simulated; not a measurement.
{"formula": "BiSiSe3", "space_group": "R-3", "property": "one free layer's structure and bands, and the energy to peel it off the crystal", "method": {"name": "r²SCAN+rVV10, with HSE06 for the gap that is marked so", "program": "dft", "known_error": "In our tests its exfoliation energies lay within the wide scatter of measurements for three crystals and 35% under the one measurement for a fourth, the gaps of 11 monolayers were on average a fifth narrower than tunnelling spectra give on a substrate (which itself narrows them), and the ionisation energies of three dichalcogenides were within 0.15 eV of the usual values on a substrate, so that with the narrow gaps their affinities came out 0.4 to 0.6 eV too large, while wide-gap BN's ionisation energy was 1.5 eV too small. Those tests were all without HSE06."}, "notes": ["The layer's other figures leave out spin–orbit coupling.", "The shortest contact between the crystal's layers is Se–Se.", "The layer was relaxed with about 14 Å of vacuum between its images, keeping its symmetry, and wasn't tested for distortions or unstable vibrations. Its cell is converged to about 0.3% by its stress, with any steps made between relaxations in fixed cells.", "The space group and the ground state are the bulk crystal's, as are the sizes of the errors in the later notes, though their warnings about the method hold for the layer too.", "The remaining notes are on the crystal's structure and ground state.", "The ground state's two gaps alone don't show whether spin–orbit coupling has inverted the bands.", "Without spin–orbit coupling, the gap in r²SCAN+rVV10 of a compound of Pb, Bi or Po can be far wider than the real one, as it is in PbTe and Bi₂Te₃.", "With spin–orbit coupling a gap in r²SCAN+rVV10 is usually too narrow, unless the bands are inverted, so it needn't be nearer the real one than the gap without."], "caution": "Some of these results are doubtful; see the notes after them.", "structure": {"free_layer": {"layer_group_in_its_standard_setting": "p-31m", "cell": {"a": 6.784, "b": 6.784, "gamma": 120.0}, "columns": ["element", "x", "y", "height_Å"], "atoms": [["Bi", 0.3333, 0.6667, 0.0], ["Bi", 0.6667, 0.3333, 0.0], ["Si", 0.0, 0.0, -1.146], ["Si", 0.0, 0.0, 1.146], ["Se", 0.0, 0.6805, -1.87], ["Se", 0.3195, 0.3195, -1.87], ["Se", 0.6805, 0.0, -1.87], ["Se", 0.0, 0.3195, 1.87], ["Se", 0.3195, 0.0, 1.87], ["Se", 0.6805, 0.6805, 1.87]], "relaxed_in": "r²SCAN+rVV10"}, "bulk_crystal": {"cell": {"a": 6.797, "c": 20.546}, "sites": [["Bi", "6c", 0, 0, 0.167], ["Si", "6c", 0, 0, 0.4442], ["Se", "18f", 0.0017, 0.3206, 0.5908]], "relaxed_in": "r²SCAN+rVV10", "starting_structure": "a guess, made by putting other elements into another crystal's structure, and relaxing or resizing it with learned potentials"}}, "values": {"exfoliation_energy_meV_per_Å2": 15.6, "exfoliation_energy_meV_per_atom": 63, "layer_band_gap_eV": 1.83, "layer_gap_is_direct": false, "layer_least_direct_gap_eV": 2.11, "layer_valence_top_at": "a point 0.5 of the way from Γ to M", "layer_conduction_bottom_at": "Γ", "layer_band_gap_hse06_eV": 2.12, "layer_band_gap_with_spin_orbit_eV": 1.26, "layer_ionisation_energy_eV": 5.99, "layer_electron_affinity_eV": 4.16, "layer_magnetic_order": "none", "layer_thickness_between_outermost_nuclei_Å": 3.74, "layer_strain_when_freed_percent": -0.2, "layer_spacing_in_the_crystal_Å": 6.85, "shortest_contact_between_layers_Å": 3.81}, "ground_state": {"method": "r²SCAN+rVV10", "program": "dft", "energy_above_hull_meV_per_atom": 0, "magnetic_order": "none"}, "notes_on_the_results": {"notes": ["Where the edges lie is less sure than the gap, since other valleys may come close.", "In HSE06, by the DFT code, at the same positions and without spin–orbit coupling, the layer's gap is 2.12 eV, indirect by 0.29 eV. The crystal's gap in HSE06 is 1.30 eV.", "In the DFT code's r²SCAN+rVV10, the layer's gap is 1.26 eV with spin–orbit coupling and 1.83 eV without."]}, "run_times": {"this_property": ["r²SCAN+rVV10 single point, 8 runs (10 atoms): from 9 s (12 k-points, cell with vacuum) to 38 s (4×4×4 k-mesh) on 4 vCPUs (AMD EPYC), summing to 2.8 min.", "r²SCAN+rVV10 relaxation in a fixed cell, 3 runs (10 atoms, 16 k-points, cell with vacuum, 4 steps): 35 to 70 s each on 4 vCPUs, summing to 2.8 min.", "r²SCAN+rVV10 single point with band energies, 6 runs (10 atoms, cell with vacuum): from 12 s (16 k-points, bands at 54 k-points) to 17 s (16 k-points, bands at 29 k-points) on 16 vCPUs (AMD EPYC), summing to 85 s.", "HSE06 single point with band energies, 2 runs (10 atoms): 38 s (4×4×4 k-mesh, bands at 1 k-point) and 78 s (12 k-points, bands at 4 k-points, cell with vacuum) on 16 vCPUs (AMD EPYC).", "r²SCAN+rVV10+SOC single point with band energies, 2 runs (10 atoms, 12 k-points, cell with vacuum): 96 s (bands at 12 k-points) and 2.9 min (with a search for the band edges) on 16 vCPUs (AMD EPYC).", "Together these used 2.5 vCPU-hours."]}}